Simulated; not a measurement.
{"formula": "MnGeSe3", "space_group": "P2_1/m", "property": "magnetocrystalline anisotropy and orbital moments", "method": {"name": "r²SCAN with spin–orbit coupling, in the projected form, by second variation, summed by tetrahedra", "program": "dft", "known_error": "On 20 ferromagnetic metals in our tests, given their measured structures and orders, it had the measured easy direction for 16 and the anisotropy constant within a factor of two for 10, but another order can reverse its sign. r²SCAN has no unique form for spins that can tilt. On 60 random magnets with small cells, in the DFT code but with smearing, older PAW data and coarser k-meshes, the spin–orbit part in its multicollinear form, which we trust less, differed from the projected form's by a median of 21%, and had the other sign for 6. In the projected form, second variation came within 10% of self-consistent runs for 56 of the 58 of those that had both."}, "notes": ["The anisotropy field is 2K/M, the magnetic hardness is √(K/μ₀M²), and the bound on the energy product is for a coercivity as large as that field.", "The anisotropy is for 0 K, and includes the dipolar energy. We haven't tested the orbital moments against measurements.", "An element's sites are numbered as they come in the structure.", "The remaining notes are on the crystal's structure and ground state.", "Without a U, r²SCAN+rVV10 can turn an insulating sulfide or selenide with moments into a metal, as r²SCAN did GaV₄S₈ in our tests, though most such metals had no gap in HSE06 either.", "r²SCAN+rVV10 can give a metal moments that are too large, or that the real one lacks, and can choose the wrong order."], "values": {"anisotropy_constant_MJ_per_m3": 0.53, "anisotropy_energy_meV_per_magnetic_atom": 0.36, "easy_axis": "[1 0 −0.23]", "hard_axis": "[0.47 0 1]", "direction_is_clear_of_the_k_point_error": true, "anisotropy_field_T": 3.7, "magnetic_hardness_parameter": 2.29, "bound_on_the_energy_product_kJ_per_m3": 25, "spin_magnetisation_T": 0.36, "orbital_moments_μB": {"spins along [1 0 −0.23]": {"Mn": 0.027, "Se1": 0.017, "Se2": 0.004, "Se3": 0.01}, "spins along b": {"Mn": 0.026, "Se1": 0.014, "Se2": 0.009, "Se3": 0.013}}}, "structure": {"cell": {"a": 6.471, "b": 3.654, "c": 9.212, "beta": 89.86}, "sites": [["Mn", "2e", 0.0769, 0.25, 0.3264], ["Ge", "2e", 0.4249, 0.25, 0.6978], ["Se", "2e", 0.0822, 0.25, 0.8247], ["Se", "2e", 0.3979, 0.25, 0.1651], ["Se", "2e", 0.772, 0.25, 0.5097]], "relaxed_in": "r²SCAN+rVV10", "starting_structure": "a calculated one from the Alexandria database"}, "ground_state": {"method": "r²SCAN+rVV10", "program": "dft", "energy_above_hull_meV_per_atom": 63, "magnetic_order": "ferromagnetic"}, "notes_on_the_results": {"notes": ["Spin–orbit coupling is added to the collinear state by second variation. In r²SCAN the spin moments within atomic spheres are Mn 3.65, Ge −0.03, Se1 −0.13, Se2 −0.09, Se3 −0.14 μB.", "The easiest direction is [1 0 −0.23]. Spins along b cost 0.362 meV per magnetic atom more, and along [0.47 0 1], the hardest, 0.468. The barrier between the first two is K = 0.53 MJ/m³, to within about 0.06 from the k-points and how they are summed.", "In meV per magnetic atom, the energy along b less that along [1 0 −0.23] is made of +0.396 from spin–orbit coupling in second variation with smearing, +0.004 from removing the smearing and −0.039 from the dipolar fields between the atoms (without a sample's shape). Half the change in each element's spin–orbit energy is Mn +0.190, Ge +0.029, Se +0.164. That splits what two elements cause together equally between them, and would add up to the first part if second order were exact.", "Orbital moments are means over a site's atoms, projected on orthogonalised (Löwdin) atomic orbitals, in second variation, and positive where parallel to the atom's spin.", "The dipolar part is summed over the spin density of the run without spin–orbit coupling. It leaves out each atom's field on itself, taking an atom to be all the points that lie nearest to it.", "In its projected form, r²SCAN sees the spin density only along the direction that is being tested, so a tilt of the spins away from that direction has no exchange field.", "The finest k-mesh has 1,536 points. The directions' energies are summed on it by tetrahedra, which have no smearing but converge more slowly with the k-mesh. The density, the spin and orbital moments and the elements' shares have a Gaussian smearing of 0.1 eV. The PAW data and the cutoff, of 528 eV, are the defaults of the DFT code."]}, "run_times": {"this_property": ["r²SCAN single point (10 atoms, 192 k-points, spin-polarised): 34 s on 8 vCPUs (Intel Xeon).", "NumPy and SciPy, dipolar sum over the spin density: 7 s on 8 vCPUs (Intel Xeon).", "r²SCAN single point with force-theorem magnetic anisotropy, continued from the converged state (10 atoms, 192 k-points, 1,536-point k-mesh for the non-self-consistent bands, spin-polarised): 4.8 min on 8 vCPUs (Intel Xeon).", "Together these used 44 vCPU-minutes."]}}